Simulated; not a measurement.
{"formula": "CsSeCN", "space_group": "Pnma", "property": "spin–orbit splittings at the band edges", "method": {"name": "r²SCAN with spin–orbit coupling", "program": "dft", "known_error": "In our tests on 11 semiconductors with no atom heavier than tellurium, r²SCAN's split-off energies were typically 5% under the measured ones (in Carrier and Wei, arXiv:cond-mat/0403409), while its gaps are usually too narrow, and its spin splittings have had only one test against measurement (Sakano et al., arXiv:1205.3005)."}, "notes": ["The bands, and so the gap, were made self-consistent with spin–orbit coupling, with no atom moved.", "The crystal has an inversion, which with time reversal keeps every level twofold, so no band's spins are split.", "Coordinates of k are in the reciprocal axes of the conventional cell.", "The remaining notes are on the crystal's structure and ground state.", "The gap in r²SCAN+rVV10 is typically 20 to 30% too narrow, by our tests."], "values": {"r²SCAN_gap_without_the_coupling_eV": 4.25, "r²SCAN_gap_with_the_coupling_eV": 4.24, "valence_top_at": "near k = (0, 0, 0.33)", "conduction_bottom_at": "near k = (0, 0.25, 0.5)", "valence_spin_splitting_meV": 0, "valence_spin_splitting_coefficient_α_eV_Å": 0, "conduction_spin_splitting_meV": 0, "conduction_spin_splitting_coefficient_α_eV_Å": 0}, "structure": {"cell": {"a": 8.086, "b": 6.3, "c": 8.483}, "sites": [["Cs", "4c", 0.1803, 0.25, 0.1147], ["C", "4c", 0.1828, 0.25, 0.5564], ["N", "4c", 0.2968, 0.25, 0.4703], ["Se", "4c", 0.0156, 0.25, 0.6939]], "relaxed_in": "r²SCAN+rVV10", "starting_structure": "a calculated one from the Open Quantum Materials Database"}, "ground_state": {"method": "r²SCAN+rVV10", "program": "dft", "energy_above_hull_meV_per_atom": 125, "magnetic_order": "none"}, "notes_on_the_results": {"notes": ["Without the coupling, neither edge is a threefold level that lies clear of the other bands, so no split-off energy is given."]}, "run_times": {"this_property": ["r²SCAN single point, 2 runs (16 atoms): 10 s (24 k-points) and 20 s (96 k-points) on 4 vCPUs (AMD EPYC).", "r²SCAN single point with band energies (16 atoms, 24 k-points, bands at 58 k-points): 13 s on 16 vCPUs (AMD EPYC).", "r²SCAN single point with band energies, 3 runs (16 atoms, 24 k-points): from 13 s (bands at 17 k-points) to 22 s (bands at 28 k-points) on 4 vCPUs (AMD EPYC), summing to 49 s.", "r²SCAN+SOC single point with band energies (16 atoms, 24 k-points, with a search for the band edges over many further k-points): 20 s on 16 vCPUs (AMD EPYC).", "Together these used 14 vCPU-minutes."]}}